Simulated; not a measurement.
{"material": "ScRh₃ on 4H-SiC(0001)", "family": "contacts to silicon carbide", "design": {"semiconductor": "4H-SiC", "face": "(0001)", "contact": "ScRh3"}, "name": "ScRh₃ on 4H-SiC(0001)", "semiconductor": "4H-SiC", "semiconductor_face": "(0001)", "contact": "ScRh3", "contact_structure": "relaxed from COD 2310176", "contact_space_group": "Pm-3m", "spin": "none, so any magnetic order is left out", "terminating_element": null, "segregated_element": null, "method": "Periodic cells of alternating semiconductor and contact, each with two interfaces and its own orientation of the contact, which takes the strain. The learned potential PET-MAD chose each cell's endings and arrangement. Our DFT code then relaxed all but the semiconductor's middle in r²SCAN (PAW, 480 eV). A barrier joins r²SCAN's Fermi level to the bulk's HSE06 band edges through the electrostatic potential in that middle, with spin–orbit coupling in the valence edge. It is the named face's, and the interface energy is the mean of that face's and the opposite one's. The interface energy is against the bulk semiconductor and the strained contact, whose strain energy is the learned potential's, at the chemical potentials given, which are in the middle of any range that is left free, and against the pure element for any added atoms. That with no reservoir has each cell at the potentials that favour it least, of those that the two crystals allow. A relaxation has settled once its forces are under 0.12 eV/Å and the next step promises under 0.03 eV, or once they are under 0.35 eV/Å and two steps have gained under 0.03 eV.", "check_against_measurements": {"summary": "This method failed its comparison with measurements on such contacts. Against 8 published barriers of cleanly laid or reacted contacts on bare 6H-SiC, it was 0.39 eV off (root mean square), and 0.18 eV too high on average. Seven more, on oxygen-covered 3C-SiC, were 0.71 eV too low. Over all 15, the difference between two contacts was 0.51 eV off, which is worse than the 0.41 eV of predicting none, and had the right sign in only 12 of 23 pairs that differ by 0.2 eV or more. Most compounds, and interface energies, are unchecked. The calculated gaps are 0.11 to 0.14 eV under the measured ones in Hara's thesis (Kyoto University). So these values are this method's, and aren't known to be a real contact's.", "properties": {}}, "notes": ["on this polar face the barrier is rough, as the potential's slope in the semiconductor's middle is followed in a straight line to the face", "every interface is clean and at 0 K; the search lets the outer 3 to 4 Å of each crystal mix, which for a reactive metal can take up most or all of the contact, as that may be only 11 Å thick", "the search is short and can miss the lowest arrangement, and the barriers have no image lowering or band bending", "the k-mesh is shifted to leave out the zone's centre, so states at a band's very edge aren't sampled; a negative barrier means that the Fermi level lies in the band, and its size is rough", "VASP supplied the band edges' small steps from the k-mesh to the true extrema, and the spin–orbit shift", "the search could add or remove outer atoms, so the element that meets the contact needn't be the one that usually ends this face"], "electron_barrier_eV": 1.38, "hole_barrier_eV": 1.75, "hse06_band_gap_eV": 3.14, "interface_energy_J_per_m2": 0.52, "interface_energy_with_no_reservoir_J_per_m2": 0.97, "values_are": "means over the cells", "cells_without_a_result": 0, "barrier_standard_error_eV": 0.19, "barrier_standard_error_is": "from the 0.27 eV by which such a contact's cells usually scatter", "chemical_potentials_against_the_elements_eV": {"Si": -0.36, "C": -0.36, "Sc": -1.31, "Rh": -0.44}, "cells": [{"contact_face": "(111)", "contact_strains_percent": [-3.3, -3.3], "area_angstrom2": 24.6, "formula": "C24Rh17Sc6Si27", "electron_barrier_eV": 1.47, "hole_barrier_eV": 1.66, "interface_energy_J_per_m2": 0.24, "rough_electron_barrier_at_the_opposite_face_eV": 2.04, "k_mesh": [6, 6, 1], "largest_force_eV_per_angstrom": 0.085, "relaxation_settled": true, "thickest_mixed_layer_angstrom": 0.3, "contact_atoms": 23, "contact_atoms_over_3.6_angstrom_from_the_semiconductors": 12, "structure_from_the_learned_potential": {"lattice_angstrom": [[0.0, 5.327, 0.0], [-4.614, -2.664, 0.0], [0.138, -2.024, 35.537]], "species": ["Sc", "Rh", "Rh", "Rh", "Rh", "Rh", "Rh", "Sc", "Si", "Si", "C", "C", "C", "Si", "Si", "Si", "C", "C", "C", "Si", "Si", "Si", "C", "C", "C", "Si", "Si", "Si", "C", "C", "C", "Si", "Si", "Si", "C", "C", "C", "Si", "Si", "Si", "C", "C", "C", "Si", "Si", "Si", "C", "C", "C", "Si", "Si", "Si", "C", "C", "C", "Si", "Si", "Si", "Sc", "Rh", "Rh", "Si", "Rh", "Rh", "Rh", "Sc", "Rh", "Sc", "Rh", "Rh", "Rh", "Sc", "Rh", "Rh"], "cartesian_positions_angstrom": [[-1.544, -0.886, -13.728], [-3.836, 3.082, -13.585], [-3.838, 0.471, -13.566], [-1.576, 1.776, -13.566], [-3.093, -0.889, -11.339], [-0.766, 3.086, -11.332], [-0.758, 0.451, -11.337], [-3.074, 1.772, -10.464], [-1.54, 4.437, -9.67], [-4.613, -0.894, -9.653], [-3.076, 1.774, -7.952], [-1.539, 4.438, -7.834], [-4.614, -0.89, -7.826], [-1.587, 0.911, -7.252], [-4.569, 0.916, -7.253], [-3.074, 3.495, -7.251], [-1.542, 0.889, -5.35], [-3.075, -1.781, -5.35], [-4.61, 0.89, -5.351], [-4.614, -0.889, -4.729], [-1.538, 4.439, -4.729], [-3.075, 1.775, -4.721], [-4.614, -0.888, -2.836], [-1.538, 4.44, -2.836], [-3.076, 1.776, -2.836], [-3.076, 0.0, -2.205], [0.0, 0.0, -2.205], [-1.538, 2.664, -2.205], [-3.076, 0.0, -0.312], [0.0, 0.0, -0.312], [-1.538, 2.664, -0.312], [-4.614, -0.888, 0.312], [-1.538, 4.44, 0.312], [-3.076, 1.776, 0.312], [-4.614, -0.888, 2.199], [-1.538, 4.44, 2.199], [-3.076, 1.776, 2.199], [-1.538, 0.888, 2.83], [-3.076, -1.776, 2.83], [-4.614, 0.888, 2.83], [-1.54, 0.891, 4.726], [-3.072, -1.773, 4.727], [-4.613, 0.885, 4.726], [-4.613, -0.895, 5.351], [-1.53, 4.445, 5.35], [-3.082, 1.78, 5.35], [-1.524, 4.451, 7.239], [-3.088, 1.783, 7.24], [-4.614, -0.9, 7.242], [-1.54, 2.668, 7.84], [-3.076, 0.0, 7.848], [-4.61, 2.667, 7.924], [-1.541, 2.677, 9.699], [-3.075, -0.004, 9.714], [-4.602, 2.671, 9.912], [-1.59, 4.41, 10.394], [-2.984, 1.728, 10.429], [-0.021, 1.872, 10.44], [-4.613, 2.572, 12.622], [-2.324, 1.383, 12.691], [-4.544, -0.14, 12.704], [-2.36, -1.25, 12.861], [-1.414, -0.264, 14.904], [-3.722, -1.597, 14.977], [-3.718, 1.082, 15.032], [-1.401, 2.405, 15.091], [-0.627, 1.069, 17.318], [-2.934, -0.248, 17.288], [-2.946, 2.42, 17.338], [-0.625, 3.753, 17.32], [-2.181, 3.759, 19.594], [-4.484, 2.422, 19.673], [-4.473, -0.244, 19.588], [-2.179, 1.078, 19.591]]}, "structure_relaxed_in_r2scan": {"lattice_angstrom": [[0.0, 5.327, 0.0], [-4.614, -2.664, 0.0], [0.137, -2.02, 35.506]], "species": ["Sc", "Rh", "Rh", "Rh", "Rh", "Rh", "Rh", "Sc", "Si", "Si", "C", "C", "C", "Si", "Si", "Si", "C", "C", "C", "Si", "Si", "Si", "C", "C", "C", "Si", "Si", "Si", "C", "C", "C", "Si", "Si", "Si", "C", "C", "C", "Si", "Si", "Si", "C", "C", "C", "Si", "Si", "Si", "C", "C", "C", "Si", "Si", "Si", "C", "C", "C", "Si", "Si", "Si", "Sc", "Rh", "Rh", "Si", "Rh", "Rh", "Rh", "Sc", "Rh", "Sc", "Rh", "Rh", "Rh", "Sc", "Rh", "Rh"], "cartesian_positions_angstrom": [[-1.543, -0.892, -13.708], [-3.827, 3.063, -13.583], [-3.84, 0.466, -13.595], [-1.584, 1.768, -13.575], [-3.096, -0.884, -11.336], [-0.763, 3.09, -11.333], [-0.759, 0.46, -11.332], [-3.077, 1.777, -10.461], [-1.539, 4.441, -9.665], [-4.613, -0.89, -9.625], [-3.076, 1.776, -7.95], [-1.538, 4.44, -7.834], [-4.613, -0.887, -7.81], [-1.583, 0.911, -7.25], [-4.572, 0.917, -7.25], [-3.072, 3.501, -7.25], [-1.543, 0.889, -5.349], [-3.074, -1.78, -5.349], [-4.61, 0.892, -5.349], [-4.614, -0.888, -4.732], [-1.538, 4.44, -4.73], [-3.076, 1.776, -4.722], [-4.614, -0.888, -2.836], [-1.538, 4.44, -2.836], [-3.076, 1.776, -2.836], [-3.076, 0.0, -2.205], [0.0, 0.0, -2.205], [-1.538, 2.664, -2.205], [-3.076, 0.0, -0.312], [0.0, 0.0, -0.312], [-1.538, 2.664, -0.312], [-4.614, -0.888, 0.312], [-1.538, 4.44, 0.312], [-3.076, 1.776, 0.312], [-4.614, -0.888, 2.199], [-1.538, 4.44, 2.199], [-3.076, 1.776, 2.199], [-1.538, 0.888, 2.83], [-3.076, -1.776, 2.83], [-4.614, 0.888, 2.83], [-1.543, 0.889, 4.728], [-3.074, -1.774, 4.729], [-4.616, 0.884, 4.728], [-4.616, -0.896, 5.351], [-1.533, 4.444, 5.35], [-3.085, 1.778, 5.35], [-1.53, 4.446, 7.242], [-3.089, 1.78, 7.245], [-4.617, -0.9, 7.246], [-1.542, 2.665, 7.847], [-3.079, -0.002, 7.85], [-4.616, 2.663, 7.921], [-1.544, 2.669, 9.709], [-3.079, -0.006, 9.716], [-4.611, 2.665, 9.92], [-1.603, 4.403, 10.4], [-2.994, 1.726, 10.431], [-0.015, 1.869, 10.447], [-4.618, 2.579, 12.58], [-2.319, 1.395, 12.702], [-4.488, -0.16, 12.728], [-2.306, -1.339, 12.847], [-1.42, -0.238, 14.872], [-3.722, -1.594, 14.979], [-3.732, 1.099, 15.003], [-1.395, 2.418, 15.104], [-0.63, 1.086, 17.319], [-2.935, -0.242, 17.244], [-2.948, 2.427, 17.328], [-0.626, 3.767, 17.303], [-2.176, 3.763, 19.573], [-4.482, 2.422, 19.661], [-4.474, -0.242, 19.565], [-2.178, 1.079, 19.566]]}}, {"contact_face": "(100)", "contact_strains_percent": [0.5, -3.3], "area_angstrom2": 73.7, "formula": "C81Rh59Sc20Si90", "electron_barrier_eV": 1.29, "hole_barrier_eV": 1.84, "interface_energy_J_per_m2": 0.81, "rough_electron_barrier_at_the_opposite_face_eV": 1.04, "k_mesh": [6, 2, 1], "largest_force_eV_per_angstrom": 0.074, "relaxation_settled": true, "thickest_mixed_layer_angstrom": 0.0, "contact_atoms": 79, "contact_atoms_over_3.6_angstrom_from_the_semiconductors": 60, "structure_from_the_learned_potential": {"lattice_angstrom": [[0.0, 5.327, 0.0], [-13.841, -2.664, 0.0], [-0.616, 0.614, 40.574]], "species": ["Rh", "Rh", "Rh", "Rh", "Rh", "Sc", "Sc", "Sc", "Sc", "Sc", "Rh", "Rh", "Rh", "Rh", "Rh", "Rh", "Rh", "Rh", "Rh", "Si", "Si", "Si", "Si", "Si", "Si", "Si", "Si", "Si", "C", "C", "C", "C", "C", "C", "C", "C", "C", "Si", "Si", "Si", "Si", "Si", "Si", "Si", "Si", "Si", "C", "C", "C", "C", "C", "C", "C", "C", "C", "Si", "Si", "Si", "Si", "Si", "Si", "Si", "Si", "Si", "C", "C", "C", "C", "C", "C", "C", "C", "C", "Si", "Si", "Si", "Si", "Si", "Si", "Si", "Si", "Si", "C", "C", "C", "C", "C", "C", "C", "C", "C", "Si", "Si", "Si", "Si", "Si", "Si", "Si", "Si", "Si", "C", "C", "C", "C", "C", "C", "C", "C", "C", "Si", "Si", "Si", "Si", "Si", "Si", "Si", "Si", "Si", "C", "C", "C", "C", "C", "C", "C", "C", "C", "Si", "Si", "Si", "Si", "Si", "Si", "Si", "Si", "Si", "C", "C", "C", "C", "C", "C", "C", "C", "C", "Si", "Si", "Si", "Si", "Si", "Si", "Si", "Si", "Si", "C", "C", "C", "C", "C", "C", "C", "C", "C", "Si", "Si", "Si", "Si", "Si", "Si", "Si", "Si", "Si", "C", "C", "C", "C", "C", "C", "C", "C", "C", "Si", "Si", "Si", "Si", "Si", "Si", "Si", "Si", "Si", "Rh", "Rh", "Rh", "Rh", "Rh", "Sc", "Sc", "Sc", "Sc", "Sc", "Rh", "Rh", "Rh", "Rh", "Rh", "Rh", "Rh", "Rh", "Rh", "Rh", "Sc", "Sc", "Sc", "Sc", "Sc", "Rh", "Rh", "Rh", "Rh", "Rh", "Rh", "Rh", "Rh", "Rh", "Rh", "Rh", "Rh", "Rh", "Rh", "Rh", "Sc", "Sc", "Sc", "Sc", "Sc", "Rh", "Rh", "Rh", "Rh", "Rh", "Rh", "Rh", "Rh", "Rh", "Rh", "Rh", "Rh", "Rh", "Rh", "Rh"], "cartesian_positions_angstrom": [[-6.149, 2.222, -16.064], [-11.651, 2.251, -16.046], [-0.649, 2.25, -16.048], [-8.932, -0.397, -16.039], [-3.368, -0.399, -16.037], [-3.415, 2.238, -16.052], [-8.886, 2.24, -16.051], [-6.15, -0.41, -16.021], [-0.583, 4.923, -16.001], [-11.719, -0.405, -16.0], [-7.66, 0.86, -13.744], [-4.642, 0.857, -13.744], [-1.626, 0.982, -13.737], [-10.676, 0.984, -13.738], [-12.372, -1.948, -13.705], [-13.774, 0.717, -13.705], [-9.312, -1.647, -13.682], [-2.996, 3.676, -13.682], [-6.152, 3.371, -13.678], [-12.179, -0.083, -12.313], [-0.122, 5.242, -12.31], [-6.152, -0.099, -12.298], [-7.789, 2.658, -12.282], [-4.516, 2.657, -12.283], [-1.534, 2.699, -12.229], [-10.769, 2.7, -12.229], [-3.097, 0.075, -12.222], [-9.204, 0.078, -12.221], [-12.286, -0.012, -10.419], [-0.021, 5.316, -10.417], [-6.154, -0.009, -10.413], [-7.704, 2.662, -10.4], [-4.603, 2.661, -10.4], [-1.535, 2.661, -10.368], [-10.772, 2.661, -10.368], [-3.083, 0.004, -10.364], [-9.223, 0.005, -10.364], [-6.153, 1.773, -9.79], [-13.83, -0.898, -9.781], [-12.316, 1.765, -9.781], [-7.686, -0.892, -9.759], [-4.621, 4.435, -9.759], [-1.542, 4.439, -9.746], [-10.764, -0.888, -9.746], [-3.076, 1.779, -9.739], [-9.23, 1.779, -9.739], [-6.153, 1.772, -7.898], [-13.838, -0.894, -7.893], [-12.31, 1.77, -7.893], [-7.688, -0.892, -7.88], [-4.617, 4.437, -7.88], [-1.541, 4.438, -7.872], [-10.765, -0.888, -7.872], [-3.076, 1.777, -7.867], [-9.229, 1.777, -7.867], [-12.304, -1.782, -7.243], [-13.842, 0.882, -7.243], [-6.152, 3.545, -7.242], [-4.618, 0.886, -7.241], [-7.687, 0.886, -7.24], [-1.535, 0.888, -7.237], [-10.77, 0.888, -7.237], [-9.227, -1.775, -7.231], [-3.079, 3.553, -7.231], [-1.536, 0.888, -5.351], [-12.303, -1.778, -5.355], [-13.84, 0.885, -5.355], [-9.226, -1.776, -5.348], [-10.767, 0.888, -5.351], [-6.151, 3.549, -5.354], [-7.688, 0.887, -5.353], [-3.077, 3.552, -5.348], [-4.615, 0.887, -5.354], [-13.84, -0.89, -4.721], [-10.766, -0.889, -4.721], [-12.304, 1.774, -4.721], [-7.688, -0.889, -4.721], [-9.227, 1.774, -4.721], [-4.615, 4.439, -4.721], [-6.152, 1.775, -4.72], [-1.537, 4.438, -4.721], [-3.076, 1.774, -4.721], [-13.841, -0.888, -2.836], [-10.765, -0.888, -2.836], [-12.303, 1.776, -2.836], [-7.69, -0.888, -2.836], [-9.227, 1.776, -2.836], [-4.614, 4.44, -2.836], [-6.152, 1.776, -2.836], [-1.538, 4.44, -2.836], [-3.076, 1.776, -2.836], [-12.303, 0.0, -2.205], [-9.227, 0.0, -2.205], [-10.765, 2.664, -2.205], [-6.152, 0.0, -2.205], [-7.69, 2.664, -2.205], [-3.076, 0.0, -2.205], [-4.614, 2.664, -2.205], [0.0, 0.0, -2.205], [-1.538, 2.664, -2.205], [-12.303, 0.0, -0.312], [-9.227, 0.0, -0.312], [-10.765, 2.664, -0.312], [-6.152, 0.0, -0.312], [-7.69, 2.664, -0.312], [-3.076, 0.0, -0.312], [-4.614, 2.664, -0.312], [0.0, 0.0, -0.312], [-1.538, 2.664, -0.312], [-13.841, -0.888, 0.312], [-10.765, -0.888, 0.312], [-12.303, 1.776, 0.312], [-7.69, -0.888, 0.312], [-9.227, 1.776, 0.312], [-4.614, 4.44, 0.312], [-6.152, 1.776, 0.312], [-1.538, 4.44, 0.312], [-3.076, 1.776, 0.312], [-13.841, -0.888, 2.199], [-10.765, -0.888, 2.199], [-12.303, 1.776, 2.199], [-7.69, -0.888, 2.199], [-9.227, 1.776, 2.199], [-4.614, 4.44, 2.199], [-6.152, 1.776, 2.199], [-1.538, 4.44, 2.199], [-3.076, 1.776, 2.199], [-1.538, 0.888, 2.83], [-12.303, -1.776, 2.83], [-13.841, 0.888, 2.83], [-9.227, -1.776, 2.83], [-10.765, 0.888, 2.83], [-6.152, 3.552, 2.83], [-7.69, 0.888, 2.83], [-3.076, 3.552, 2.83], [-4.614, 0.888, 2.83], [-1.534, 0.892, 4.733], [-12.302, -1.777, 4.737], [-13.836, 0.886, 4.727], [-9.23, -1.772, 4.733], [-10.768, 0.886, 4.726], [-6.154, 3.551, 4.725], [-7.685, 0.893, 4.724], [-3.079, 3.557, 4.724], [-4.61, 0.888, 4.725], [-13.836, -0.884, 5.358], [-10.769, -0.885, 5.358], [-12.302, 1.772, 5.358], [-7.688, -0.878, 5.342], [-9.23, 1.772, 5.337], [-4.623, 4.439, 5.35], [-6.141, 1.775, 5.351], [-1.534, 4.435, 5.337], [-3.076, 1.785, 5.342], [-9.232, 1.762, 7.223], [-1.532, 4.426, 7.223], [-3.076, 1.791, 7.233], [-7.687, -0.874, 7.233], [-4.632, 4.443, 7.246], [-6.131, 1.779, 7.246], [-12.302, 1.774, 7.263], [-13.832, -0.881, 7.266], [-10.773, -0.881, 7.266], [-3.078, 0.003, 7.798], [-7.686, 2.666, 7.798], [-9.225, -0.013, 7.87], [-1.54, 2.652, 7.869], [-13.847, 2.664, 7.862], [-10.757, 2.664, 7.862], [-6.161, 0.015, 7.907], [-4.603, 2.679, 7.906], [-12.302, 0.012, 7.929], [-7.698, 2.648, 9.642], [-3.066, -0.015, 9.644], [-0.03, 5.323, 9.757], [-10.735, 2.658, 9.756], [-1.549, 2.602, 9.804], [-9.216, -0.063, 9.805], [-4.586, 2.702, 9.848], [-6.179, 0.038, 9.849], [-12.302, 0.03, 9.893], [-9.18, 1.73, 10.287], [-1.582, 4.395, 10.287], [-4.578, -0.774, 10.444], [-6.186, 1.89, 10.445], [-3.092, 1.662, 10.455], [-7.672, -1.003, 10.456], [-13.833, -0.922, 10.472], [-10.771, -0.925, 10.476], [-12.302, 1.896, 10.482], [-1.51, 2.844, 12.181], [-9.255, 0.186, 12.187], [-3.804, 0.226, 12.536], [-6.949, 2.888, 12.54], [-12.296, 2.862, 12.667], [-4.249, 2.867, 12.709], [-6.509, 0.203, 12.71], [-12.3, 0.187, 12.735], [-1.077, 0.193, 12.847], [-9.672, 2.858, 12.848], [-2.597, 4.165, 14.58], [-8.16, 1.5, 14.584], [-2.589, 1.552, 14.608], [-8.167, -1.111, 14.608], [-10.917, 1.504, 14.643], [-13.681, 1.501, 14.645], [-5.372, 1.527, 14.639], [-5.384, 4.19, 14.641], [-13.685, -1.106, 14.664], [-10.913, -1.104, 14.666], [-3.99, 2.864, 16.608], [-1.238, 0.204, 16.611], [-9.522, 2.869, 16.612], [-6.768, 0.2, 16.608], [-12.301, 0.206, 16.65], [-3.976, 0.195, 16.578], [-1.232, 2.875, 16.614], [-9.526, 0.212, 16.616], [-6.78, 2.858, 16.577], [-12.3, 2.865, 16.595], [-2.612, 4.194, 18.597], [-13.686, -1.13, 18.596], [-8.143, -1.133, 18.595], [-5.378, 1.529, 18.576], [-10.915, 1.535, 18.597], [-5.379, 4.192, 18.578], [-2.615, 1.528, 18.596], [-10.918, -1.134, 18.596], [-8.144, 1.533, 18.594], [-13.686, 1.539, 18.598], [-3.999, 2.863, 20.58], [-1.227, 0.205, 20.59], [-9.535, 2.865, 20.585], [-6.762, 0.202, 20.573], [-12.306, 0.206, 20.587], [-3.998, 0.192, 20.579], [-1.229, 2.868, 20.596], [-9.532, 0.194, 20.585], [-6.762, 2.869, 20.583], [-12.304, 2.87, 20.594], [-2.606, 4.19, 22.579], [-13.695, -1.113, 22.587], [-8.148, -1.126, 22.575], [-5.382, 1.528, 22.552], [-10.912, 1.52, 22.563], [-5.38, 4.2, 22.575], [-2.622, 1.518, 22.562], [-10.926, -1.137, 22.58], [-8.148, 1.528, 22.552], [-13.678, 1.55, 22.587]]}, "structure_relaxed_in_r2scan": {"lattice_angstrom": [[0.0, 5.327, 0.0], [-13.841, -2.664, 0.0], [-0.608, 0.6, 40.55]], "species": ["Rh", "Rh", "Rh", "Rh", "Rh", "Sc", "Sc", "Sc", "Sc", "Sc", "Rh", "Rh", "Rh", "Rh", "Rh", "Rh", "Rh", "Rh", "Rh", "Si", "Si", "Si", "Si", "Si", "Si", "Si", "Si", "Si", "C", "C", "C", "C", "C", "C", "C", "C", "C", "Si", "Si", "Si", "Si", "Si", "Si", "Si", "Si", "Si", "C", "C", "C", "C", "C", "C", "C", "C", "C", "Si", "Si", "Si", "Si", "Si", "Si", "Si", "Si", "Si", "C", "C", "C", "C", "C", "C", "C", "C", "C", "Si", "Si", "Si", "Si", "Si", "Si", "Si", "Si", "Si", "C", "C", "C", "C", "C", "C", "C", "C", "C", "Si", "Si", "Si", "Si", "Si", "Si", "Si", "Si", "Si", "C", "C", "C", "C", "C", "C", "C", "C", "C", "Si", "Si", "Si", "Si", "Si", "Si", "Si", "Si", "Si", "C", "C", "C", "C", "C", "C", "C", "C", "C", "Si", "Si", "Si", "Si", "Si", "Si", "Si", "Si", "Si", "C", "C", "C", "C", "C", "C", "C", "C", "C", "Si", "Si", "Si", "Si", "Si", "Si", "Si", "Si", "Si", "C", "C", "C", "C", "C", "C", "C", "C", "C", "Si", "Si", "Si", "Si", "Si", "Si", "Si", "Si", "Si", "C", "C", "C", "C", "C", "C", "C", "C", "C", "Si", "Si", "Si", "Si", "Si", "Si", "Si", "Si", "Si", "Rh", "Rh", "Rh", "Rh", "Rh", "Sc", "Sc", "Sc", "Sc", "Sc", "Rh", "Rh", "Rh", "Rh", "Rh", "Rh", "Rh", "Rh", "Rh", "Rh", "Sc", "Sc", "Sc", "Sc", "Sc", "Rh", "Rh", "Rh", "Rh", "Rh", "Rh", "Rh", "Rh", "Rh", "Rh", "Rh", "Rh", "Rh", "Rh", "Rh", "Sc", "Sc", "Sc", "Sc", "Sc", "Rh", "Rh", "Rh", "Rh", "Rh", "Rh", "Rh", "Rh", "Rh", "Rh", "Rh", "Rh", "Rh", "Rh", "Rh"], "cartesian_positions_angstrom": [[-6.153, 2.154, -16.055], [-11.663, 2.229, -16.063], [-0.652, 2.228, -16.06], [-8.946, -0.376, -16.043], [-3.366, -0.378, -16.046], [-3.423, 2.264, -16.027], [-8.886, 2.266, -16.029], [-6.157, -0.47, -15.998], [-0.593, 4.907, -15.973], [-11.72, -0.418, -15.97], [-7.62, 0.868, -13.752], [-4.684, 0.864, -13.754], [-1.661, 1.023, -13.749], [-10.636, 1.022, -13.751], [-12.395, -1.991, -13.702], [-13.749, 0.674, -13.704], [-9.348, -1.6, -13.685], [-2.95, 3.73, -13.687], [-6.152, 3.344, -13.661], [-12.142, -0.1, -12.329], [-0.159, 5.227, -12.327], [-6.152, -0.125, -12.288], [-7.826, 2.678, -12.292], [-4.475, 2.676, -12.296], [-1.534, 2.716, -12.221], [-10.768, 2.714, -12.221], [-3.118, 0.108, -12.218], [-9.184, 0.106, -12.217], [-12.276, -0.015, -10.424], [-0.027, 5.313, -10.424], [-6.152, -0.01, -10.405], [-7.708, 2.665, -10.401], [-4.595, 2.664, -10.403], [-1.532, 2.664, -10.361], [-10.77, 2.664, -10.36], [-3.085, 0.012, -10.356], [-9.218, 0.012, -10.356], [-6.151, 1.776, -9.803], [-13.826, -0.9, -9.792], [-12.318, 1.763, -9.792], [-7.685, -0.89, -9.759], [-4.618, 4.436, -9.76], [-1.544, 4.443, -9.747], [-10.759, -0.885, -9.747], [-3.074, 1.783, -9.736], [-9.229, 1.783, -9.736], [-6.151, 1.776, -7.898], [-13.834, -0.893, -7.893], [-12.31, 1.771, -7.893], [-7.687, -0.89, -7.874], [-4.616, 4.437, -7.874], [-1.54, 4.44, -7.867], [-10.763, -0.888, -7.867], [-3.075, 1.778, -7.86], [-9.228, 1.779, -7.86], [-12.304, -1.781, -7.248], [-13.84, 0.883, -7.248], [-6.151, 3.547, -7.245], [-4.618, 0.888, -7.245], [-7.685, 0.888, -7.245], [-1.532, 0.89, -7.242], [-10.771, 0.889, -7.242], [-9.225, -1.773, -7.234], [-3.078, 3.554, -7.234], [-1.536, 0.889, -5.35], [-12.304, -1.778, -5.353], [-13.841, 0.886, -5.354], [-9.227, -1.774, -5.346], [-10.767, 0.889, -5.35], [-6.152, 3.549, -5.351], [-7.688, 0.888, -5.352], [-3.076, 3.554, -5.346], [-4.616, 0.888, -5.352], [-13.84, -0.888, -4.723], [-10.767, -0.888, -4.723], [-12.304, 1.775, -4.723], [-7.688, -0.887, -4.722], [-9.227, 1.776, -4.724], [-4.615, 4.44, -4.722], [-6.152, 1.775, -4.722], [-1.537, 4.44, -4.723], [-3.076, 1.776, -4.724], [-13.841, -0.888, -2.836], [-10.765, -0.888, -2.836], [-12.303, 1.776, -2.836], [-7.69, -0.888, -2.836], [-9.227, 1.776, -2.836], [-4.614, 4.44, -2.836], [-6.152, 1.776, -2.836], [-1.538, 4.44, -2.836], [-3.076, 1.776, -2.836], [-12.303, 0.0, -2.205], [-9.227, 0.0, -2.205], [-10.765, 2.664, -2.205], [-6.152, 0.0, -2.205], [-7.69, 2.664, -2.205], [-3.076, 0.0, -2.205], [-4.614, 2.664, -2.205], [0.0, 0.0, -2.205], [-1.538, 2.664, -2.205], [-12.303, 0.0, -0.312], [-9.227, 0.0, -0.312], [-10.765, 2.664, -0.312], [-6.152, 0.0, -0.312], [-7.69, 2.664, -0.312], [-3.076, 0.0, -0.312], [-4.614, 2.664, -0.312], [0.0, 0.0, -0.312], [-1.538, 2.664, -0.312], [-13.841, -0.888, 0.312], [-10.765, -0.888, 0.312], [-12.303, 1.776, 0.312], [-7.69, -0.888, 0.312], [-9.227, 1.776, 0.312], [-4.614, 4.44, 0.312], [-6.152, 1.776, 0.312], [-1.538, 4.44, 0.312], [-3.076, 1.776, 0.312], [-13.841, -0.888, 2.199], [-10.765, -0.888, 2.199], [-12.303, 1.776, 2.199], [-7.69, -0.888, 2.199], [-9.227, 1.776, 2.199], [-4.614, 4.44, 2.199], [-6.152, 1.776, 2.199], [-1.538, 4.44, 2.199], [-3.076, 1.776, 2.199], [-1.538, 0.888, 2.83], [-12.303, -1.776, 2.83], [-13.841, 0.888, 2.83], [-9.227, -1.776, 2.83], [-10.765, 0.888, 2.83], [-6.152, 3.552, 2.83], [-7.69, 0.888, 2.83], [-3.076, 3.552, 2.83], [-4.614, 0.888, 2.83], [-1.534, 0.896, 4.731], [-12.303, -1.773, 4.734], [-13.837, 0.891, 4.721], [-9.231, -1.768, 4.731], [-10.769, 0.891, 4.721], [-6.156, 3.556, 4.722], [-7.685, 0.898, 4.719], [-3.079, 3.562, 4.719], [-4.609, 0.892, 4.722], [-13.836, -0.878, 5.36], [-10.77, -0.877, 5.36], [-12.303, 1.777, 5.358], [-7.689, -0.872, 5.345], [-9.23, 1.775, 5.337], [-4.625, 4.444, 5.351], [-6.14, 1.78, 5.351], [-1.534, 4.439, 5.338], [-3.076, 1.792, 5.345], [-9.232, 1.77, 7.216], [-1.532, 4.434, 7.217], [-3.076, 1.802, 7.231], [-7.688, -0.862, 7.232], [-4.632, 4.452, 7.242], [-6.133, 1.789, 7.241], [-12.302, 1.784, 7.258], [-13.833, -0.869, 7.263], [-10.772, -0.869, 7.263], [-3.076, 0.013, 7.797], [-7.688, 2.677, 7.797], [-9.225, -0.001, 7.875], [-1.539, 2.662, 7.875], [-13.851, 2.676, 7.861], [-10.754, 2.676, 7.861], [-6.159, 0.026, 7.912], [-4.605, 2.69, 7.912], [-12.303, 0.023, 7.936], [-7.704, 2.663, 9.629], [-3.059, -0.001, 9.629], [-0.022, 5.329, 9.746], [-10.741, 2.665, 9.745], [-1.539, 2.622, 9.795], [-9.224, -0.041, 9.795], [-4.596, 2.71, 9.842], [-6.167, 0.046, 9.843], [-12.302, 0.035, 9.885], [-9.182, 1.764, 10.288], [-1.581, 4.427, 10.287], [-4.561, -0.763, 10.45], [-6.202, 1.901, 10.45], [-3.096, 1.672, 10.441], [-7.667, -0.991, 10.441], [-13.826, -0.927, 10.476], [-10.779, -0.928, 10.476], [-12.301, 1.89, 10.485], [-1.557, 2.825, 12.077], [-9.208, 0.152, 12.076], [-3.796, 0.176, 12.58], [-6.968, 2.842, 12.578], [-12.303, 2.853, 12.668], [-4.28, 2.824, 12.676], [-6.483, 0.162, 12.677], [-12.304, 0.176, 12.734], [-1.071, 0.174, 12.873], [-9.693, 2.83, 12.872], [-2.597, 4.11, 14.596], [-8.167, 1.446, 14.597], [-2.6, 1.52, 14.618], [-8.161, -1.144, 14.616], [-10.925, 1.466, 14.644], [-13.688, 1.463, 14.639], [-5.382, 1.494, 14.623], [-5.378, 4.158, 14.623], [-13.678, -1.126, 14.68], [-10.918, -1.122, 14.674], [-4.004, 2.832, 16.596], [-1.232, 0.172, 16.593], [-9.529, 2.838, 16.591], [-6.758, 0.173, 16.597], [-12.301, 0.173, 16.654], [-3.975, 0.162, 16.585], [-1.234, 2.844, 16.625], [-9.528, 0.18, 16.625], [-6.786, 2.832, 16.581], [-12.302, 2.831, 16.617], [-2.615, 4.174, 18.594], [-13.688, -1.155, 18.595], [-8.144, -1.156, 18.591], [-5.383, 1.505, 18.571], [-10.912, 1.512, 18.597], [-5.379, 4.167, 18.568], [-2.617, 1.51, 18.592], [-10.915, -1.155, 18.595], [-8.144, 1.512, 18.59], [-13.69, 1.512, 18.596], [-3.999, 2.841, 20.59], [-1.223, 0.183, 20.6], [-9.534, 2.847, 20.596], [-6.761, 0.166, 20.58], [-12.306, 0.177, 20.594], [-3.996, 0.173, 20.545], [-1.233, 2.849, 20.567], [-9.529, 0.178, 20.56], [-6.763, 2.835, 20.55], [-12.301, 2.842, 20.562], [-2.608, 4.182, 22.565], [-13.694, -1.149, 22.572], [-8.146, -1.157, 22.569], [-5.383, 1.494, 22.529], [-10.91, 1.509, 22.543], [-5.376, 4.168, 22.564], [-2.622, 1.511, 22.544], [-10.924, -1.147, 22.563], [-8.142, 1.498, 22.537], [-13.677, 1.513, 22.57]]}}], "notes_on_the_results": {"notes": ["the search could add or remove atoms at the chemical potentials given, as if from a reservoir, and the interface energy includes what that gained; had the two crystals been their only source, with pure elements left over, the same cells would give 0.97 J/m², or less if those elements reacted in turn"]}, "run_times": ["structure search with the learned potential PET-MAD, 3 runs (74 to 250 atoms): 437 to 1,662 s each on 16 vCPUs (AMD EPYC).", "r²SCAN relaxation in our DFT code, 2 runs (74 to 250 atoms): 72 to 605 s each on 16 vCPUs (AMD EPYC).", "r²SCAN single point in our DFT code (74 atoms): 174 s on 16 vCPUs (Intel Xeon).", "r²SCAN single point in our DFT code (250 atoms): 375 s on 16 vCPUs (Intel Xeon)."]}